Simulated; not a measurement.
{"formula": "Y3Au4Ge2", "space_group": "C2/m", "property": "relaxed structure and formation energy", "method": {"name": "r²SCAN", "program": "our DFT code", "known_error": "On alloys and other crystals with few anions or none in our tests, it missed measured formation enthalpies by 0.05 eV per atom and volumes by 1.5% on average. Its competing phases and elements may have used any of our builds. Put on one zero, their energies agreed within 0.13 meV per atom in nine of ten, but about one magnetic run in fifty ended in another state."}, "notes": ["The values with spin–orbit coupling rest on a further run, with no atom moved. All the others leave it out. In our tests on six compounds, our DFT code and VASP differed by 0.01 eV per atom on average in the coupling's effect on the formation energy.", "The hull is built from a list of measured and predicted phases of these elements, in the same method. Most of those were relaxed by a learned potential and then loosely by DFT, which in a few left the potential's cell as it was.", "In our tests the cohesive energies of 22 transition metals missed by 0.4 eV per atom on average, and a compound carries its elements' errors in proportion.", "The states at the Fermi level are averaged over about 0.1 eV.", "A label such as Y1 counts that element's sites, in the structure's order.", "The formation energy is relative to hcp Y (ferromagnetic in r²SCAN, unlike the real metal; the moments lower that metal by about 40 meV per Y atom), fcc Au and diamond Ge.", "Our list of phases has no other structure of this formula, so none was compared."], "values": {"formation_energy_eV_per_atom": -0.88, "energy_above_hull_meV_per_atom": 39, "cohesive_energy_eV_per_atom": 4.64, "band_gap_eV": 0.0, "states_at_fermi_level_per_eV_per_atom": 0.27, "unenhanced_sommerfeld_coefficient_mJ_per_K2_per_mol_of_atoms": 0.63, "density_g_per_cm3": 10.43, "volume_Å3_per_atom": 21.22, "magnetic_order": "none", "formation_energy_with_spin_orbit_eV_per_atom": -0.905, "band_gap_with_spin_orbit_eV": 0.0, "states_at_fermi_level_with_spin_orbit_per_eV_per_atom": 0.28, "dimensions_of_bonding": 3, "is_polar": false, "nearest_neighbours_Å": {"Au–Ge": 2.54, "Y–Au": 3.08, "Y–Ge": 3.1}, "neighbours": {"Y1": "8 Au (4 at 3.08, 2 at 3.21 and 2 at 3.31 Å), 4 Ge at 3.16 Å and 2 Y at 3.64 Å", "Y2": "4 Ge (1 at 3.10, 2 at 3.21 and 1 at 3.24 Å), 8 Au at 3.13 to 3.20 Å and 2 Y at 3.59 and 3.64 Å", "Au1": "2 Ge at 2.55 Å, 1 Au at 2.75 Å and 6 Y at 3.15 to 3.21 Å", "Au2": "1 Ge at 2.54 Å, 2 Au at 2.71 Å and 6 Y at 3.08 to 3.31 Å", "Ge": "3 Au (1 at 2.54 and 2 at 2.55 Å) and 6 Y at 3.10 to 3.24 Å"}, "lowest_mixture_of_other_formulas": [{"formula": "YAuGe", "space_group": "P6_3mc", "share_of_atoms": 0.667, "formation_energy_eV_per_atom": -0.919, "structure_is_from": "the Materials Project"}, {"formula": "YAu2", "space_group": "I4/mmm", "share_of_atoms": 0.333, "formation_energy_eV_per_atom": -0.919, "structure_is_from": "the Materials Project"}], "energy_above_that_mixture_meV_per_atom": 39}, "structure": {"cell": {"a": 10.704, "b": 4.454, "c": 8.695, "beta": 112.85}, "sites": [["Y", "2a", 0, 0, 0], ["Y", "4i", 0.3384, 0, 0.3283], ["Au", "4i", 0.0667, 0, 0.3933], ["Au", "4i", 0.2871, 0, 0.9399], ["Ge", "4i", 0.3905, 0, 0.7216]], "relaxed_in": "r²SCAN", "before_relaxation": {"source": "a calculated one from the Alexandria database", "space_group": "C2/m", "cell": {"a": 10.678, "b": 4.531, "c": 8.776, "beta": 114.25}, "sites": [["Y", "2a", 0, 0, 0], ["Y", "4i", 0.3448, 0, 0.3206], ["Au", "4i", 0.0819, 0, 0.4086], ["Au", "4i", 0.2908, 0, 0.9445], ["Ge", "4i", 0.3778, 0, 0.7116]]}}, "notes_on_the_results": {"notes": ["DFT reaches this structure both by itself and after a learned potential has taken the relaxation's first steps. No distortion of lower symmetry was looked for, except any that an order of spins or orbitals brings, so the crystal may be unstable against one.", "No lower state came from starting with parallel spins."]}, "run_times": {"relaxation_and_ground_state": ["The learned potential PET-MAD, first guess at the structure, which DFT may not use (9 atoms): 10 s on 4 vCPUs (Intel Xeon).", "Our DFT code, r²SCAN single point, 3 runs (9 atoms): from 13 s (192 k-points, light settings) to 19 s (64 k-points, spin-polarised) on 4 vCPUs (AMD EPYC), summing to 50 s.", "Our DFT code, r²SCAN single point, 3 runs (9 atoms): from 9 s (192 k-points, spin-polarised, light settings) to 10 s (480 k-points) on 16 vCPUs (AMD EPYC), summing to 28 s.", "Our DFT code, r²SCAN relaxation, 2 runs (9 atoms): 7 s (100 k-points, 6 steps) and 14 s (240 k-points, 5 steps) on 16 vCPUs (AMD EPYC).", "Our DFT code, r²SCAN single point with band energies (9 atoms, 240 k-points, bands at 314 k-points): 19 s on 16 vCPUs (AMD EPYC).", "Our DFT code, r²SCAN single point with density of states (9 atoms, 98 k-points, 784-point k-mesh for the density of states): 12 s on 16 vCPUs (AMD EPYC).", "Our DFT code, r²SCAN+SOC single point with density of states (9 atoms, 98 k-points, 784-point k-mesh for the density of states): 49 s on 16 vCPUs (AMD EPYC).", "Together these used 38 vCPU-minutes."]}}